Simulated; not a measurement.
{"formula": "Au6InAl3", "space_group": "P2_1/m", "property": "electric field gradients and quadrupole couplings", "method": {"name": "r²SCAN", "program": "dft", "known_error": "These runs use's own PAW data, which differ from the ground state's."}, "notes": ["The gradients are for atoms at rest. Vzz is the tensor's principal value of largest size. A coupling is the size of eQVzz/h, for the isotope's tabulated quadrupole moment Q (Stone, IAEA, INDC(NDS)-0833, 2021). A site's number counts its element's sites in the structure's order.", "Spin–orbit coupling is left out, which can move the gradients at and beside Au and In. In our tests it moved some heavy elements' by next to nothing, and Bi's in Bi₂Se₃ by over half."], "caution": "Some of these results are doubtful; see the notes after them.", "structure": {"cell": {"a": 9.022, "b": 3.7, "c": 11.318, "beta": 102.08}, "sites": [["Au", "2e", 0.0562, 0.25, 0.4147], ["Au", "2e", 0.1008, 0.25, 0.9582], ["Au", "2e", 0.3855, 0.25, 0.5104], ["Au", "2e", 0.655, 0.25, 0.9146], ["Au", "2e", 0.7605, 0.25, 0.697], ["Au", "2e", 0.7836, 0.25, 0.2137], ["In", "2e", 0.4887, 0.25, 0.2735], ["Al", "2e", 0.0705, 0.25, 0.1834], ["Al", "2e", 0.3786, 0.25, 0.9245], ["Al", "2e", 0.7869, 0.25, 0.4414]], "relaxed_in": "r²SCAN", "starting_structure": "a calculated one from the Alexandria database"}, "values": {"sites": {"Au1": {"Vzz_1e21_V_per_m2": 10.7, "asymmetry": 0.43, "Vzz_axis": "along b", "isotope": "197Au", "quadrupole_coupling_size_MHz": 141, "highest_NQR_line_MHz": 72.7}, "Au2": {"Vzz_1e21_V_per_m2": -7.57, "asymmetry": 0.5, "Vzz_axis": "at 33° to its shortest bond (to Al)", "isotope": "197Au", "quadrupole_coupling_size_MHz": 100, "highest_NQR_line_MHz": 52.2}, "Au3": {"Vzz_1e21_V_per_m2": -12.5, "asymmetry": 0.45, "Vzz_axis": "along a", "isotope": "197Au", "quadrupole_coupling_size_MHz": 166, "highest_NQR_line_MHz": 85.5}, "Au4": {"Vzz_1e21_V_per_m2": -15.2, "asymmetry": 0.3, "Vzz_axis": "towards a neighbouring Au", "isotope": "197Au", "quadrupole_coupling_size_MHz": 201, "highest_NQR_line_MHz": 102}, "Au5": {"Vzz_1e21_V_per_m2": -13.0, "asymmetry": 0.07, "Vzz_axis": "towards a neighbouring Au", "isotope": "197Au", "quadrupole_coupling_size_MHz": 172, "highest_NQR_line_MHz": 86.0}, "Au6": {"Vzz_1e21_V_per_m2": -10.2, "asymmetry": 0.94, "Vzz_axis": "at 88° to its shortest bond (to Al)", "isotope": "197Au", "quadrupole_coupling_size_MHz": 134, "highest_NQR_line_MHz": 76.4}, "In": {"Vzz_1e21_V_per_m2": 7.15, "asymmetry": 0.79, "isotope": "115In", "quadrupole_coupling_size_MHz": 134, "highest_NQR_line_MHz": 21.1}, "Al1": {"Vzz_1e21_V_per_m2": -1.93, "asymmetry": 0.18, "isotope": "27Al", "quadrupole_coupling_size_MHz": 6.83, "highest_NQR_line_MHz": 2.03}, "Al2": {"Vzz_1e21_V_per_m2": -2.37, "asymmetry": 0.04, "isotope": "27Al", "quadrupole_coupling_size_MHz": 8.4, "highest_NQR_line_MHz": 2.52}, "Al3": {"Vzz_1e21_V_per_m2": -1.6, "asymmetry": 0.21, "isotope": "27Al", "quadrupole_coupling_size_MHz": 5.69, "highest_NQR_line_MHz": 1.69}}}, "ground_state": {"method": "r²SCAN", "program": "dft", "energy_above_hull_meV_per_atom": 61, "magnetic_order": "none"}, "notes_on_the_results": {"notes": ["At Au2, a coarser mesh of k-points changes the gradient by 5%.", "By Löwdin's projections in the DFT code, Au3's d orbitals hold 9.66 electrons, and dxy + dx²−y² − (dxz + dyz)/2 − dz² is +0.02, with z along the axis of Vzz; Au4's d orbitals hold 9.62 electrons, and dxy + dx²−y² − (dxz + dyz)/2 − dz² is +0.02, with z along the axis of Vzz; Au5's d orbitals hold 9.66 electrons, and dxy + dx²−y² − (dxz + dyz)/2 − dz² is −0.02, with z along the axis of Vzz. These counts move charge from anions to cations, so they compare only between sites with like neighbours, and to about 0.03 electron. A positive imbalance makes Vzz more positive, but uneven p orbitals, which aren't counted, often outweigh it.", "The gradient at Au1, Au2, Au3, Au4, Au5 and Au6 is less sure than the known error says. Those of linear gold(I) were 11 to 38% too small, and those of square-planar gold(III) up to 1.9 mm/s off, most of all where the measured one is near zero.", "At In, Al1, Al2 and Al3, a coarser mesh of k-points may change the gradient by up to a quarter, or by 0.04 × 10²¹ V/m² where it is small.", "Where the asymmetry is near 1, Vzz's sign and axis say little."]}, "run_times": {"this_property": ["r²SCAN single point with electric field gradients (20 atoms, 480 k-points): 1.7 min on 16 vCPUs (Intel Xeon).", "r²SCAN single point with electric field gradients on a coarser k-mesh as a check (20 atoms, 240 k-points): 3.6 min on 4 vCPUs (Intel Xeon).", "r²SCAN single point (20 atoms, 240 k-points): 45 s on 16 vCPUs (Intel Xeon).", "Together these used 53 vCPU-minutes."]}}